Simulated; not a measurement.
{"material": "amorphous Be₂Tm₂O₅ on GaN", "family": "amorphous insulators on GaN and silicon carbide", "design": {"channel": "GaN", "host": "Tm", "guest": "Be", "share": 0.5, "nitrogen": 0}, "what": "one periodic stack of amorphous Be₂Tm₂O₅ and GaN(0001), with two interfaces", "formula": "Be28Ga120Tm28H18N120O79", "method": "Quenched from the melt with the learned potential PET-MAD, and partly relaxed in r²SCAN (our DFT code) with the channel's inner planes held. The barriers use this stack's line-up, HSE06 edges for the channel, and dielectric-dependent PBE0 edges for the vibrating glass. The channel is two mirrored halves, whose backs are capped with hydrogen and face each other across a gap.", "check_against_measurements": {"summary": "Barriers for holes were compared with 18 photoemission values from three groups, mostly of simple oxides on GaN. A change of insulator within one group's values was 0.63 eV off, against 1.03 eV for predicting no change, but among the metal oxides alone it was hardly better than predicting no change. Barriers for electrons failed the same check (1.6 eV off, no better than no change), and oxynitrides, the interface's own dipole and the other properties are unchecked.", "properties": {"barrier for holes": {"bar": "missed, with an error in a change of 0.63 eV, where 0.5 was allowed and predicting no change gives 1.03", "least_change_taken_as_resolved": "0.65 eV"}}, "failed": {"barrier for electrons": "an error in a change of 1.63 eV, against a bar of 0.50 and 1.60 for predicting no change"}}, "known_limit": "Against 12 measured cases on GaN and SiC, ten of this method's conduction edges were within about 0.8 eV, as often high as low. MgO's was about 3 eV too low, and that of an oxide of Al and Ti 1.5 eV too high. So a change in the barrier for electrons between insulators was no better than predicting none. Where our DFT code holds a lanthanide's 4f shell in the core, it uses pslibrary's PAW files with an added f projector. That projector was set by agreement with VASP, so a repeat in VASP isn't wholly independent.", "caveats": ["The learned potential treated Tm as Lu. DFT has Tm with its 4f shell in the core, so the edges leave out any 4f levels.", "By our own rule, a cell is partly crystallised if its cations' strongest Bragg peak is over half a perfect crystal's. Glassy ones have 0.15 to 0.4 of it, and some lie between.", "The hybrid's gaps of these glasses can miss those of real films by about 2 eV either way. Silica's is 9.9 eV against a measured 8.9 (Afanas'ev and Stesmans, 2000), and MgO's barriers on GaN are 2.3 eV for holes and 0.1 for electrons, against a measured 1.2 and 2.8 (Supardan and colleagues, 2019)."], "quench_ps": 14.4, "partly_crystallised": false, "strongest_bragg_peak_of_the_cations": 0.171, "barriers_ev": {"electrons": 2.228, "holes": 1.033}, "r2scan_gap_at_one_k_point_ev": 2.304, "largest_force_left_ev_angstrom": 0.049, "structure_from_learned_potential": {"lattice_angstrom": [[9.567, 5.524, 0.0], [-9.567, 5.524, 0.0], [0.0, 0.0, 44.973]], "sites_fractional": [["Ga", 0.9986, 0.5028, 0.624], ["Ga", 0.1684, 0.8398, 0.6233], ["Ga", 0.0066, 0.0082, 0.6209], ["Ga", 0.1679, 0.3367, 0.6237], ["Ga", 0.3396, 0.6748, 0.6219], ["Ga", 0.3341, 0.1753, 0.6241], ["Ga", 0.5029, 0.5077, 0.6271], ["Ga", 0.668, 0.8423, 0.6205], ["Ga", 0.5006, 0.009, 0.6203], ["Ga", 0.6684, 0.3394, 0.6251], ["Ga", 0.8366, 0.6791, 0.6251], ["Ga", 0.8345, 0.1693, 0.6252], ["N", 0.1675, 0.6693, 0.6101], ["N", 0.3323, 0.0078, 0.609], ["N", 0.1716, 0.1753, 0.6078], ["N", 0.3361, 0.5049, 0.6106], ["N", 0.502, 0.8411, 0.6072], ["N", 0.5031, 0.3419, 0.6108], ["N", 0.667, 0.6723, 0.6104], ["N", 0.8372, 0.0063, 0.6089], ["N", 0.6722, 0.1754, 0.6096], ["N", 0.8341, 0.5084, 0.611], ["N", 0.0014, 0.8377, 0.6087], ["N", 0.0001, 0.3368, 0.6104], ["Ga", 0.1664, 0.6667, 0.5662], ["Ga", 0.3325, 0.0011, 0.5657], ["Ga", 0.168, 0.168, 0.5653], ["Ga", 0.3342, 0.5, 0.5666], ["Ga", 0.4999, 0.8339, 0.5646], ["Ga", 0.5004, 0.3346, 0.5669], ["Ga", 0.6664, 0.6662, 0.5665], ["Ga", 0.8342, 0.0015, 0.5655], ["Ga", 0.6685, 0.1687, 0.5661], ["Ga", 0.8331, 0.5011, 0.5668], ["Ga", 0.9998, 0.8331, 0.5657], ["Ga", 0.0, 0.3335, 0.5665], ["N", 0.0, 0.5, 0.5519], ["N", 0.1667, 0.8333, 0.5519], ["N", 0.0, 0.0, 0.5519], ["N", 0.1667, 0.3333, 0.5519], ["N", 0.3333, 0.6667, 0.5519], ["N", 0.3333, 0.1667, 0.5519], ["N", 0.5, 0.5, 0.5519], ["N", 0.6667, 0.8333, 0.5519], ["N", 0.5, 0.0, 0.5519], ["N", 0.6667, 0.3333, 0.5519], ["N", 0.8333, 0.6667, 0.5519], ["N", 0.8333, 0.1667, 0.5519], ["Ga", 0.0, 0.5, 0.5084], ["Ga", 0.1667, 0.8333, 0.5084], ["Ga", 0.0, 0.0, 0.5084], ["Ga", 0.1667, 0.3333, 0.5084], ["Ga", 0.3333, 0.6667, 0.5084], ["Ga", 0.3333, 0.1667, 0.5084], ["Ga", 0.5, 0.5, 0.5084], ["Ga", 0.6667, 0.8333, 0.5084], ["Ga", 0.5, 0.0, 0.5084], ["Ga", 0.6667, 0.3333, 0.5084], ["Ga", 0.8333, 0.6667, 0.5084], ["Ga", 0.8333, 0.1667, 0.5084], ["N", 0.1667, 0.6667, 0.4941], ["N", 0.3333, 1.0, 0.4941], ["N", 0.1667, 0.1667, 0.4941], ["N", 0.3333, 0.5, 0.4941], ["N", 0.5, 0.8333, 0.4941], ["N", 0.5, 0.3333, 0.4941], ["N", 0.6667, 0.6667, 0.4941], ["N", 0.8333, 1.0, 0.4941], ["N", 0.6667, 0.1667, 0.4941], ["N", 0.8333, 0.5, 0.4941], ["N", 0.0, 0.8333, 0.4941], ["N", 1.0, 0.3333, 0.4941], ["Ga", 0.1667, 0.6667, 0.4506], ["Ga", 0.3333, 1.0, 0.4506], ["Ga", 0.1667, 0.1667, 0.4506], ["Ga", 0.3333, 0.5, 0.4506], ["Ga", 0.5, 0.8333, 0.4506], ["Ga", 0.5, 0.3333, 0.4506], ["Ga", 0.6667, 0.6667, 0.4506], ["Ga", 0.8333, 1.0, 0.4506], ["Ga", 0.6667, 0.1667, 0.4506], ["Ga", 0.8333, 0.5, 0.4506], ["Ga", 0.0, 0.8333, 0.4506], ["Ga", 1.0, 0.3333, 0.4506], ["N", 0.0, 0.5, 0.4364], ["N", 0.1667, 0.8333, 0.4364], ["N", 0.0, 0.0, 0.4364], ["N", 0.1667, 0.3333, 0.4364], ["N", 0.3333, 0.6667, 0.4364], ["N", 0.3333, 0.1667, 0.4364], ["N", 0.5, 0.5, 0.4364], ["N", 0.6667, 0.8333, 0.4364], ["N", 0.5, 0.0, 0.4364], ["N", 0.6667, 0.3333, 0.4364], ["N", 0.8333, 0.6667, 0.4364], ["N", 0.8333, 0.1667, 0.4364], ["Ga", 0.0, 0.5, 0.3929], ["Ga", 0.1667, 0.8333, 0.3929], ["Ga", 0.0, 0.0, 0.3929], ["Ga", 0.1667, 0.3333, 0.3929], ["Ga", 0.3333, 0.6667, 0.3929], ["Ga", 0.3333, 0.1667, 0.3929], ["Ga", 0.5, 0.5, 0.3929], ["Ga", 0.6667, 0.8333, 0.3929], ["Ga", 0.5, 0.0, 0.3929], ["Ga", 0.6667, 0.3333, 0.3929], ["Ga", 0.8333, 0.6667, 0.3929], ["Ga", 0.8333, 0.1667, 0.3929], ["N", 0.1667, 0.6667, 0.3786], ["N", 0.3333, 1.0, 0.3786], ["N", 0.1667, 0.1667, 0.3786], ["N", 0.3333, 0.5, 0.3786], ["N", 0.5, 0.8333, 0.3786], ["N", 0.5, 0.3333, 0.3786], ["N", 0.6667, 0.6667, 0.3786], ["N", 0.8333, 1.0, 0.3786], ["N", 0.6667, 0.1667, 0.3786], ["N", 0.8333, 0.5, 0.3786], ["N", 0.0, 0.8333, 0.3786], ["N", 1.0, 0.3333, 0.3786], ["H", 0.3333, 1.0, 0.356], ["H", 0.1667, 0.1667, 0.356], ["H", 0.3333, 0.5, 0.356], ["H", 0.5, 0.8333, 0.356], ["H", 0.6667, 0.6667, 0.356], ["H", 0.6667, 0.1667, 0.356], ["H", 0.8333, 0.5, 0.356], ["H", 0.0, 0.8333, 0.356], ["H", 1.0, 0.3333, 0.356], ["Ga", 0.9968, 0.5038, 0.9974], ["Ga", 0.1681, 0.832, 0.9988], ["Ga", 0.9955, 0.9947, 0.9989], ["Ga", 0.1669, 0.3294, 0.001], ["Ga", 0.3293, 0.6614, 0.0007], ["Ga", 0.3291, 0.1588, 0.9992], ["Ga", 0.4935, 0.4922, 0.0002], ["Ga", 0.6594, 0.8253, 0.0034], ["Ga", 0.5004, 0.9932, 0.9987], ["Ga", 0.6675, 0.3331, 0.9974], ["Ga", 0.832, 0.6668, 0.0005], ["Ga", 0.8319, 0.1641, 0.0085], ["N", 0.1636, 0.6643, 0.014], ["N", 0.3373, 0.9981, 0.0136], ["N", 0.1629, 0.1601, 0.0145], ["N", 0.329, 0.4951, 0.0155], ["N", 0.4944, 0.8292, 0.0155], ["N", 0.4984, 0.3266, 0.0129], ["N", 0.6609, 0.6586, 0.0151], ["N", 0.8298, 0.9955, 0.0153], ["N", 0.6643, 0.1651, 0.0137], ["N", 0.8296, 0.4975, 0.0139], ["N", 0.0013, 0.8334, 0.0139], ["N", 0.9994, 0.3347, 0.0129], ["Ga", 0.1663, 0.6668, 0.0573], ["Ga", 0.3337, 0.9997, 0.0572], ["Ga", 0.1665, 0.1654, 0.0576], ["Ga", 0.3335, 0.5, 0.0582], ["Ga", 0.4985, 0.833, 0.0583], ["Ga", 0.4999, 0.3324, 0.0569], ["Ga", 0.6659, 0.6646, 0.0581], ["Ga", 0.8337, 0.9979, 0.0591], ["Ga", 0.6638, 0.1667, 0.0582], ["Ga", 0.8329, 0.4996, 0.0571], ["Ga", 0.0008, 0.8334, 0.0574], ["Ga", 0.0025, 0.3366, 0.0581], ["N", 0.0, 0.5, 0.072], ["N", 0.1667, 0.8333, 0.072], ["N", 0.0, 0.0, 0.072], ["N", 0.1667, 0.3333, 0.072], ["N", 0.3333, 0.6667, 0.072], ["N", 0.3333, 0.1667, 0.072], ["N", 0.5, 0.5, 0.072], ["N", 0.6667, 0.8333, 0.072], ["N", 0.5, 0.0, 0.072], ["N", 0.6667, 0.3333, 0.072], ["N", 0.8333, 0.6667, 0.072], ["N", 0.8333, 0.1667, 0.072], ["Ga", 0.0, 0.5, 0.1155], ["Ga", 0.1667, 0.8333, 0.1155], ["Ga", 0.0, 0.0, 0.1155], ["Ga", 0.1667, 0.3333, 0.1155], ["Ga", 0.3333, 0.6667, 0.1155], ["Ga", 0.3333, 0.1667, 0.1155], ["Ga", 0.5, 0.5, 0.1155], ["Ga", 0.6667, 0.8333, 0.1155], ["Ga", 0.5, 0.0, 0.1155], ["Ga", 0.6667, 0.3333, 0.1155], ["Ga", 0.8333, 0.6667, 0.1155], ["Ga", 0.8333, 0.1667, 0.1155], ["N", 0.1667, 0.6667, 0.1297], ["N", 0.3333, 1.0, 0.1297], ["N", 0.1667, 0.1667, 0.1297], ["N", 0.3333, 0.5, 0.1297], ["N", 0.5, 0.8333, 0.1297], ["N", 0.5, 0.3333, 0.1297], ["N", 0.6667, 0.6667, 0.1297], ["N", 0.8333, 1.0, 0.1297], ["N", 0.6667, 0.1667, 0.1297], ["N", 0.8333, 0.5, 0.1297], ["N", 0.0, 0.8333, 0.1297], ["N", 1.0, 0.3333, 0.1297], ["Ga", 0.1667, 0.6667, 0.1733], ["Ga", 0.3333, 1.0, 0.1733], ["Ga", 0.1667, 0.1667, 0.1733], ["Ga", 0.3333, 0.5, 0.1733], ["Ga", 0.5, 0.8333, 0.1733], ["Ga", 0.5, 0.3333, 0.1733], ["Ga", 0.6667, 0.6667, 0.1733], ["Ga", 0.8333, 1.0, 0.1733], ["Ga", 0.6667, 0.1667, 0.1733], ["Ga", 0.8333, 0.5, 0.1733], ["Ga", 0.0, 0.8333, 0.1733], ["Ga", 1.0, 0.3333, 0.1733], ["N", 0.0, 0.5, 0.1875], ["N", 0.1667, 0.8333, 0.1875], ["N", 0.0, 0.0, 0.1875], ["N", 0.1667, 0.3333, 0.1875], ["N", 0.3333, 0.6667, 0.1875], ["N", 0.3333, 0.1667, 0.1875], ["N", 0.5, 0.5, 0.1875], ["N", 0.6667, 0.8333, 0.1875], ["N", 0.5, 0.0, 0.1875], ["N", 0.6667, 0.3333, 0.1875], ["N", 0.8333, 0.6667, 0.1875], ["N", 0.8333, 0.1667, 0.1875], ["Ga", 0.0, 0.5, 0.231], ["Ga", 0.1667, 0.8333, 0.231], ["Ga", 0.0, 0.0, 0.231], ["Ga", 0.1667, 0.3333, 0.231], ["Ga", 0.3333, 0.6667, 0.231], ["Ga", 0.3333, 0.1667, 0.231], ["Ga", 0.5, 0.5, 0.231], ["Ga", 0.6667, 0.8333, 0.231], ["Ga", 0.5, 0.0, 0.231], ["Ga", 0.6667, 0.3333, 0.231], ["Ga", 0.8333, 0.6667, 0.231], ["Ga", 0.8333, 0.1667, 0.231], ["N", 0.1667, 0.6667, 0.2452], ["N", 0.3333, 1.0, 0.2452], ["N", 0.1667, 0.1667, 0.2452], ["N", 0.3333, 0.5, 0.2452], ["N", 0.5, 0.8333, 0.2452], ["N", 0.5, 0.3333, 0.2452], ["N", 0.6667, 0.6667, 0.2452], ["N", 0.8333, 1.0, 0.2452], ["N", 0.6667, 0.1667, 0.2452], ["N", 0.8333, 0.5, 0.2452], ["N", 0.0, 0.8333, 0.2452], ["N", 1.0, 0.3333, 0.2452], ["H", 0.3333, 1.0, 0.2679], ["H", 0.1667, 0.1667, 0.2679], ["H", 0.3333, 0.5, 0.2679], ["H", 0.5, 0.8333, 0.2679], ["H", 0.6667, 0.6667, 0.2679], ["H", 0.6667, 0.1667, 0.2679], ["H", 0.8333, 0.5, 0.2679], ["H", 0.0, 0.8333, 0.2679], ["H", 1.0, 0.3333, 0.2679], ["O", 0.8078, 0.2896, 0.7813], ["O", 0.1599, 0.2908, 0.9604], ["O", 0.7283, 0.9543, 0.7599], ["O", 0.1812, 0.9652, 0.9089], ["O", 0.3726, 0.7185, 0.6625], ["O", 0.7836, 0.4234, 0.8845], ["O", 0.385, 0.457, 0.7439], ["Be", 0.1639, 0.1638, 0.6736], ["Be", 0.0769, 0.0678, 0.782], ["O", 0.1987, 0.9485, 0.7268], ["Be", 0.227, 0.9908, 0.943], ["O", 0.998, 0.6779, 0.9016], ["Be", 0.8095, 0.8626, 0.864], ["O", 0.2598, 0.6845, 0.8199], ["O", 0.2781, 0.7621, 0.7263], ["O", 0.8441, 0.1502, 0.6665], ["Be", 0.0787, 0.1569, 0.7366], ["Tm", 0.0374, 0.8828, 0.6914], ["Tm", 0.0045, 0.3483, 0.8775], ["Tm", 0.9931, 0.265, 0.7844], ["Tm", 0.9299, 0.499, 0.7618], ["Be", 0.5835, 0.8055, 0.7588], ["Be", 0.3198, 0.3023, 0.9486], ["Tm", 0.7477, 0.9003, 0.8086], ["O", 0.0923, 0.2304, 0.8573], ["Tm", 0.2917, 0.8743, 0.7968], ["O", 0.1969, 0.8551, 0.9586], ["Tm", 0.1851, 0.6672, 0.6853], ["O", 0.7801, 0.1933, 0.889], ["O", 0.1752, 0.178, 0.7101], ["O", 0.8379, 0.7033, 0.6666], ["O", 0.9507, 0.1861, 0.7359], ["O", 0.8264, 0.9358, 0.7048], ["O", 0.4965, 0.9987, 0.6611], ["Be", 0.1561, 0.6791, 0.8442], ["Tm", 0.9189, 0.7726, 0.759], ["Be", 0.1591, 0.349, 0.9256], ["Tm", 0.156, 0.1424, 0.8899], ["Be", 0.9557, 0.1448, 0.8394], ["O", 0.1813, 0.0147, 0.7917], ["O", 0.0382, 0.0273, 0.661], ["O", 0.3198, 0.7902, 0.8957], ["Tm", 0.3107, 0.6004, 0.7486], ["Be", 0.504, 0.8661, 0.6661], ["O", 0.3087, 0.4881, 0.7975], ["Be", 0.8383, 0.6445, 0.8128], ["Be", 0.4278, 0.5924, 0.9474], ["O", 0.533, 0.1753, 0.8924], ["Be", 0.7235, 0.0309, 0.8809], ["O", 0.4402, 0.4607, 0.9604], ["O", 0.3019, 0.3221, 0.9141], ["O", 0.0918, 0.7403, 0.7694], ["O", 0.5094, 0.5317, 0.6686], ["Be", 0.2148, 0.5477, 0.8048], ["Tm", 0.8202, 0.5185, 0.6913], ["Be", 0.7912, 0.0008, 0.6779], ["O", 0.863, 0.3932, 0.721], ["O", 0.0076, 0.6904, 0.7168], ["O", 0.0497, 0.5456, 0.8592], ["O", 0.0237, 0.1971, 0.9158], ["Tm", 0.4986, 0.477, 0.8932], ["O", 0.9926, 0.5312, 0.9578], ["O", 0.5024, 0.6502, 0.918], ["Tm", 0.5057, 0.5591, 0.8236], ["Tm", 0.4769, 0.7512, 0.8813], ["O", 0.3267, 0.1869, 0.6657], ["Be", 0.8544, 0.0075, 0.7372], ["O", 0.6773, 0.276, 0.8381], ["O", 0.8424, 0.5848, 0.8421], ["Tm", 0.0756, 0.9479, 0.8335], ["Tm", 0.6548, 0.7198, 0.6943], ["O", 0.1471, 0.4687, 0.9124], ["Be", 0.5992, 0.9009, 0.9443], ["O", 0.403, 0.551, 0.8623], ["O", 0.4263, 0.009, 0.8309], ["Tm", 0.3404, 0.3922, 0.6976], ["Tm", 0.9854, 0.3199, 0.6962], ["Be", 0.714, 0.443, 0.8521], ["O", 0.891, 0.8024, 0.806], ["O", 0.3045, 0.1478, 0.9575], ["O", 0.4545, 0.847, 0.7686], ["O", 0.5226, 0.0261, 0.7216], ["O", 0.9629, 0.0002, 0.9585], ["O", 0.7893, 0.5619, 0.7815], ["Be", 0.1567, 0.7935, 0.736], ["Tm", 0.7647, 0.7928, 0.9308], ["O", 0.4415, 0.3572, 0.7912], ["Tm", 0.4574, 0.2187, 0.8239], ["O", 0.9191, 0.2629, 0.829], ["O", 0.4537, 0.1099, 0.7787], ["O", 0.1561, 0.8268, 0.6639], ["O", 0.1605, 0.8235, 0.8434], ["Be", 0.9284, 0.5713, 0.8706], ["O", 0.7384, 0.6278, 0.7249], ["O", 0.4896, 0.3002, 0.7239], ["O", 0.6368, 0.81, 0.9634], ["O", 0.5452, 0.9947, 0.9581], ["O", 0.2729, 0.1141, 0.854], ["O", 0.8296, 0.01, 0.8563], ["O", 0.1963, 0.4888, 0.7095], ["O", 0.6652, 0.3358, 0.6665], ["O", 0.6534, 0.874, 0.6621], ["Be", 0.0412, 0.8308, 0.8965], ["O", 0.9867, 0.9909, 0.7513], ["O", 0.6005, 0.6995, 0.7822], ["O", 0.5165, 0.7495, 0.7255], ["O", 0.6854, 0.3304, 0.9561], ["O", 0.8259, 0.6838, 0.9605], ["O", 0.106, 0.4879, 0.7772], ["O", 0.5591, 0.4233, 0.8495], ["O", 0.9508, 0.8849, 0.879], ["Be", 0.6905, 0.2593, 0.8744], ["Tm", 0.315, 0.1362, 0.7505], ["Tm", 0.1766, 0.6617, 0.93], ["Be", 0.3172, 0.3762, 0.7772], ["Be", 0.7724, 0.2351, 0.8174], ["Tm", 0.5869, 0.4821, 0.7557], ["O", 0.675, 0.0566, 0.8104], ["O", 0.6698, 0.7559, 0.8478], ["Be", 0.0311, 0.1473, 0.9467], ["Tm", 0.6271, 0.0914, 0.7641], ["O", 0.9917, 0.496, 0.6661], ["Tm", 0.3537, 0.9791, 0.8763], ["Tm", 0.8224, 0.5302, 0.9308], ["Tm", 0.6458, 0.1637, 0.9277], ["O", 0.1738, 0.2284, 0.7678], ["O", 0.33, 0.6439, 0.9602], ["O", 0.9765, 0.0749, 0.8073], ["O", 0.7077, 0.608, 0.9073], ["Be", 0.4414, 0.8691, 0.7319], ["O", 0.6766, 0.9379, 0.9133], ["Be", 0.5662, 0.0162, 0.8348], ["O", 0.1648, 0.3099, 0.6645], ["O", 0.5731, 0.963, 0.865], ["Tm", 0.4983, 0.1599, 0.689]]}, "structure_after_r2scan": {"lattice_angstrom": [[9.567, 5.524, 0.0], [-9.567, 5.524, 0.0], [0.0, 0.0, 44.973]], "sites_fractional": [["Ga", 0.9994, 0.5018, 0.6242], ["Ga", 0.1689, 0.8388, 0.6236], ["Ga", 0.0073, 0.0067, 0.6209], ["Ga", 0.1681, 0.3353, 0.6236], ["Ga", 0.3402, 0.674, 0.6221], ["Ga", 0.3347, 0.174, 0.6241], ["Ga", 0.5033, 0.5064, 0.627], ["Ga", 0.6686, 0.841, 0.6206], ["Ga", 0.5013, 0.0077, 0.6203], ["Ga", 0.6688, 0.3378, 0.6252], ["Ga", 0.8373, 0.6786, 0.6253], ["Ga", 0.8351, 0.1678, 0.6253], ["N", 0.1683, 0.6688, 0.6101], ["N", 0.333, 0.0067, 0.609], ["N", 0.1723, 0.1743, 0.6077], ["N", 0.3365, 0.504, 0.6106], ["N", 0.5029, 0.8401, 0.6071], ["N", 0.5038, 0.3408, 0.6107], ["N", 0.6676, 0.6716, 0.6103], ["N", 0.8378, 0.005, 0.6089], ["N", 0.6731, 0.1743, 0.6096], ["N", 0.8346, 0.5075, 0.6111], ["N", 0.0024, 0.8367, 0.6087], ["N", 0.0003, 0.3356, 0.6104], ["Ga", 0.1665, 0.6667, 0.5665], ["Ga", 0.3324, 0.001, 0.5659], ["Ga", 0.1681, 0.168, 0.5654], ["Ga", 0.3342, 0.5, 0.5667], ["Ga", 0.5001, 0.8339, 0.5647], ["Ga", 0.5005, 0.3346, 0.567], ["Ga", 0.6665, 0.6662, 0.5666], ["Ga", 0.8342, 0.0013, 0.5657], ["Ga", 0.6686, 0.1686, 0.5662], ["Ga", 0.8333, 0.5011, 0.5671], ["Ga", 0.9999, 0.833, 0.5659], ["Ga", 1.0, 0.3334, 0.5667], ["N", 0.0, 0.5, 0.5519], ["N", 0.1667, 0.8333, 0.5519], ["N", 0.0, 0.0, 0.5519], ["N", 0.1667, 0.3333, 0.5519], ["N", 0.3333, 0.6667, 0.5519], ["N", 0.3333, 0.1667, 0.5519], ["N", 0.5, 0.5, 0.5519], ["N", 0.6667, 0.8333, 0.5519], ["N", 0.5, 0.0, 0.5519], ["N", 0.6667, 0.3333, 0.5519], ["N", 0.8333, 0.6667, 0.5519], ["N", 0.8333, 0.1667, 0.5519], ["Ga", 0.0, 0.5, 0.5084], ["Ga", 0.1667, 0.8333, 0.5084], ["Ga", 0.0, 0.0, 0.5084], ["Ga", 0.1667, 0.3333, 0.5084], ["Ga", 0.3333, 0.6667, 0.5084], ["Ga", 0.3333, 0.1667, 0.5084], ["Ga", 0.5, 0.5, 0.5084], ["Ga", 0.6667, 0.8333, 0.5084], ["Ga", 0.5, 0.0, 0.5084], ["Ga", 0.6667, 0.3333, 0.5084], ["Ga", 0.8333, 0.6667, 0.5084], ["Ga", 0.8333, 0.1667, 0.5084], ["N", 0.1667, 0.6667, 0.4941], ["N", 0.3333, 1.0, 0.4941], ["N", 0.1667, 0.1667, 0.4941], ["N", 0.3333, 0.5, 0.4941], ["N", 0.5, 0.8333, 0.4941], ["N", 0.5, 0.3333, 0.4941], ["N", 0.6667, 0.6667, 0.4941], ["N", 0.8333, 1.0, 0.4941], ["N", 0.6667, 0.1667, 0.4941], ["N", 0.8333, 0.5, 0.4941], ["N", 0.0, 0.8333, 0.4941], ["N", 1.0, 0.3333, 0.4941], ["Ga", 0.1667, 0.6667, 0.4506], ["Ga", 0.3333, 1.0, 0.4506], ["Ga", 0.1667, 0.1667, 0.4506], ["Ga", 0.3333, 0.5, 0.4506], ["Ga", 0.5, 0.8333, 0.4506], ["Ga", 0.5, 0.3333, 0.4506], ["Ga", 0.6667, 0.6667, 0.4506], ["Ga", 0.8333, 1.0, 0.4506], ["Ga", 0.6667, 0.1667, 0.4506], ["Ga", 0.8333, 0.5, 0.4506], ["Ga", 0.0, 0.8333, 0.4506], ["Ga", 1.0, 0.3333, 0.4506], ["N", 0.0, 0.5, 0.4364], ["N", 0.1667, 0.8333, 0.4364], ["N", 0.0, 0.0, 0.4364], ["N", 0.1667, 0.3333, 0.4364], ["N", 0.3333, 0.6667, 0.4364], ["N", 0.3333, 0.1667, 0.4364], ["N", 0.5, 0.5, 0.4364], ["N", 0.6667, 0.8333, 0.4364], ["N", 0.5, 0.0, 0.4364], ["N", 0.6667, 0.3333, 0.4364], ["N", 0.8333, 0.6667, 0.4364], ["N", 0.8333, 0.1667, 0.4364], ["Ga", 0.0, 0.5, 0.3929], ["Ga", 0.1667, 0.8333, 0.3929], ["Ga", 0.0, 0.0, 0.3929], ["Ga", 0.1667, 0.3333, 0.3929], ["Ga", 0.3333, 0.6667, 0.3929], ["Ga", 0.3333, 0.1667, 0.3929], ["Ga", 0.5, 0.5, 0.3929], ["Ga", 0.6667, 0.8333, 0.3929], ["Ga", 0.5, 0.0, 0.3929], ["Ga", 0.6667, 0.3333, 0.3929], ["Ga", 0.8333, 0.6667, 0.3929], ["Ga", 0.8333, 0.1667, 0.3929], ["N", 0.1667, 0.6667, 0.3786], ["N", 0.3333, 1.0, 0.3786], ["N", 0.1667, 0.1667, 0.3786], ["N", 0.3333, 0.5, 0.3786], ["N", 0.5, 0.8333, 0.3786], ["N", 0.5, 0.3333, 0.3786], ["N", 0.6667, 0.6667, 0.3786], ["N", 0.8333, 1.0, 0.3786], ["N", 0.6667, 0.1667, 0.3786], ["N", 0.8333, 0.5, 0.3786], ["N", 0.0, 0.8333, 0.3786], ["N", 1.0, 0.3333, 0.3786], ["H", 0.3333, 1.0, 0.356], ["H", 0.1667, 0.1667, 0.356], ["H", 0.3333, 0.5, 0.356], ["H", 0.5, 0.8333, 0.356], ["H", 0.6667, 0.6667, 0.356], ["H", 0.6667, 0.1667, 0.356], ["H", 0.8333, 0.5, 0.356], ["H", 0.0, 0.8333, 0.356], ["H", 1.0, 0.3333, 0.356], ["Ga", 0.9968, 0.502, 0.9977], ["Ga", 0.1682, 0.8301, 0.999], ["Ga", 0.9955, 0.9934, 0.9989], ["Ga", 0.1668, 0.3281, 0.0011], ["Ga", 0.33, 0.6598, 0.0004], ["Ga", 0.3286, 0.1566, 0.9993], ["Ga", 0.4937, 0.4905, 0.0001], ["Ga", 0.6591, 0.8232, 0.0032], ["Ga", 0.5004, 0.991, 0.9989], ["Ga", 0.6678, 0.3301, 0.9973], ["Ga", 0.8316, 0.6649, 0.0], ["Ga", 0.8313, 0.1622, 0.0082], ["N", 0.1646, 0.6631, 0.0141], ["N", 0.3374, 0.9967, 0.0137], ["N", 0.163, 0.1588, 0.0147], ["N", 0.3294, 0.4937, 0.0155], ["N", 0.4944, 0.8272, 0.0156], ["N", 0.4985, 0.3248, 0.0128], ["N", 0.6612, 0.657, 0.0151], ["N", 0.8292, 0.9936, 0.0153], ["N", 0.6638, 0.1628, 0.0141], ["N", 0.8295, 0.4959, 0.0139], ["N", 0.0009, 0.8315, 0.0138], ["N", 0.9992, 0.3328, 0.0132], ["Ga", 0.1666, 0.6667, 0.0571], ["Ga", 0.3338, 0.9996, 0.0571], ["Ga", 0.1665, 0.1653, 0.0576], ["Ga", 0.3335, 0.5, 0.0581], ["Ga", 0.4983, 0.8327, 0.0582], ["Ga", 0.4999, 0.3321, 0.0567], ["Ga", 0.6659, 0.6643, 0.058], ["Ga", 0.8335, 0.9976, 0.0589], ["Ga", 0.6637, 0.1665, 0.0581], ["Ga", 0.8327, 0.4995, 0.057], ["Ga", 0.0006, 0.8331, 0.0571], ["Ga", 0.0023, 0.3363, 0.058], ["N", 0.0, 0.5, 0.072], ["N", 0.1667, 0.8333, 0.072], ["N", 0.0, 0.0, 0.072], ["N", 0.1667, 0.3333, 0.072], ["N", 0.3333, 0.6667, 0.072], ["N", 0.3333, 0.1667, 0.072], ["N", 0.5, 0.5, 0.072], ["N", 0.6667, 0.8333, 0.072], ["N", 0.5, 0.0, 0.072], ["N", 0.6667, 0.3333, 0.072], ["N", 0.8333, 0.6667, 0.072], ["N", 0.8333, 0.1667, 0.072], ["Ga", 0.0, 0.5, 0.1155], ["Ga", 0.1667, 0.8333, 0.1155], ["Ga", 0.0, 0.0, 0.1155], ["Ga", 0.1667, 0.3333, 0.1155], ["Ga", 0.3333, 0.6667, 0.1155], ["Ga", 0.3333, 0.1667, 0.1155], ["Ga", 0.5, 0.5, 0.1155], ["Ga", 0.6667, 0.8333, 0.1155], ["Ga", 0.5, 0.0, 0.1155], ["Ga", 0.6667, 0.3333, 0.1155], ["Ga", 0.8333, 0.6667, 0.1155], ["Ga", 0.8333, 0.1667, 0.1155], ["N", 0.1667, 0.6667, 0.1297], ["N", 0.3333, 1.0, 0.1297], ["N", 0.1667, 0.1667, 0.1297], ["N", 0.3333, 0.5, 0.1297], ["N", 0.5, 0.8333, 0.1297], ["N", 0.5, 0.3333, 0.1297], ["N", 0.6667, 0.6667, 0.1297], ["N", 0.8333, 1.0, 0.1297], ["N", 0.6667, 0.1667, 0.1297], ["N", 0.8333, 0.5, 0.1297], ["N", 0.0, 0.8333, 0.1297], ["N", 1.0, 0.3333, 0.1297], ["Ga", 0.1667, 0.6667, 0.1733], ["Ga", 0.3333, 1.0, 0.1733], ["Ga", 0.1667, 0.1667, 0.1733], ["Ga", 0.3333, 0.5, 0.1733], ["Ga", 0.5, 0.8333, 0.1733], ["Ga", 0.5, 0.3333, 0.1733], ["Ga", 0.6667, 0.6667, 0.1733], ["Ga", 0.8333, 1.0, 0.1733], ["Ga", 0.6667, 0.1667, 0.1733], ["Ga", 0.8333, 0.5, 0.1733], ["Ga", 0.0, 0.8333, 0.1733], ["Ga", 1.0, 0.3333, 0.1733], ["N", 0.0, 0.5, 0.1875], ["N", 0.1667, 0.8333, 0.1875], ["N", 0.0, 0.0, 0.1875], ["N", 0.1667, 0.3333, 0.1875], ["N", 0.3333, 0.6667, 0.1875], ["N", 0.3333, 0.1667, 0.1875], ["N", 0.5, 0.5, 0.1875], ["N", 0.6667, 0.8333, 0.1875], ["N", 0.5, 0.0, 0.1875], ["N", 0.6667, 0.3333, 0.1875], ["N", 0.8333, 0.6667, 0.1875], ["N", 0.8333, 0.1667, 0.1875], ["Ga", 0.0, 0.5, 0.231], ["Ga", 0.1667, 0.8333, 0.231], ["Ga", 0.0, 0.0, 0.231], ["Ga", 0.1667, 0.3333, 0.231], ["Ga", 0.3333, 0.6667, 0.231], ["Ga", 0.3333, 0.1667, 0.231], ["Ga", 0.5, 0.5, 0.231], ["Ga", 0.6667, 0.8333, 0.231], ["Ga", 0.5, 0.0, 0.231], ["Ga", 0.6667, 0.3333, 0.231], ["Ga", 0.8333, 0.6667, 0.231], ["Ga", 0.8333, 0.1667, 0.231], ["N", 0.1667, 0.6667, 0.2452], ["N", 0.3333, 1.0, 0.2452], ["N", 0.1667, 0.1667, 0.2452], ["N", 0.3333, 0.5, 0.2452], ["N", 0.5, 0.8333, 0.2452], ["N", 0.5, 0.3333, 0.2452], ["N", 0.6667, 0.6667, 0.2452], ["N", 0.8333, 1.0, 0.2452], ["N", 0.6667, 0.1667, 0.2452], ["N", 0.8333, 0.5, 0.2452], ["N", 0.0, 0.8333, 0.2452], ["N", 1.0, 0.3333, 0.2452], ["H", 0.3333, 1.0, 0.2679], ["H", 0.1667, 0.1667, 0.2679], ["H", 0.3333, 0.5, 0.2679], ["H", 0.5, 0.8333, 0.2679], ["H", 0.6667, 0.6667, 0.2679], ["H", 0.6667, 0.1667, 0.2679], ["H", 0.8333, 0.5, 0.2679], ["H", 0.0, 0.8333, 0.2679], ["H", 1.0, 0.3333, 0.2679], ["O", 0.8098, 0.2853, 0.7813], ["O", 0.1582, 0.2881, 0.9607], ["O", 0.7328, 0.9489, 0.7599], ["O", 0.1791, 0.9565, 0.9095], ["O", 0.3735, 0.7179, 0.6625], ["O", 0.7885, 0.4144, 0.8844], ["O", 0.3868, 0.4522, 0.7438], ["Be", 0.1651, 0.1626, 0.6731], ["Be", 0.0797, 0.0654, 0.7819], ["O", 0.2074, 0.9469, 0.7269], ["Be", 0.226, 0.9854, 0.9433], ["O", 0.9984, 0.6696, 0.9018], ["Be", 0.8079, 0.8524, 0.8638], ["O", 0.2627, 0.6819, 0.8197], ["O", 0.2794, 0.7574, 0.7273], ["O", 0.846, 0.1475, 0.6663], ["Be", 0.0803, 0.1532, 0.7365], ["Tm", 0.044, 0.8878, 0.6925], ["Tm", 0.0037, 0.3408, 0.8766], ["Tm", 0.9949, 0.2603, 0.7845], ["Tm", 0.9311, 0.4959, 0.7623], ["Be", 0.5875, 0.8014, 0.7584], ["Be", 0.3165, 0.2983, 0.949], ["Tm", 0.7468, 0.8937, 0.8086], ["O", 0.0895, 0.2147, 0.8573], ["Tm", 0.294, 0.8709, 0.7961], ["O", 0.199, 0.8508, 0.959], ["Tm", 0.1859, 0.6657, 0.6861], ["O", 0.7815, 0.1835, 0.8877], ["O", 0.1748, 0.1728, 0.7095], ["O", 0.8386, 0.7021, 0.6665], ["O", 0.9517, 0.1816, 0.7356], ["O", 0.8293, 0.9328, 0.7044], ["O", 0.4987, 0.9969, 0.6608], ["Be", 0.157, 0.676, 0.8438], ["Tm", 0.9154, 0.768, 0.7596], ["Be", 0.1584, 0.3442, 0.9253], ["Tm", 0.1513, 0.1317, 0.8912], ["Be", 0.9539, 0.1351, 0.8391], ["O", 0.1862, 0.0158, 0.7924], ["O", 0.0396, 0.0254, 0.6606], ["O", 0.3203, 0.7838, 0.8958], ["Tm", 0.3149, 0.5974, 0.7497], ["Be", 0.5057, 0.8644, 0.6661], ["O", 0.3097, 0.4846, 0.797], ["Be", 0.8397, 0.639, 0.8133], ["Be", 0.4312, 0.5909, 0.9473], ["O", 0.5366, 0.1684, 0.8925], ["Be", 0.7232, 0.0221, 0.8801], ["O", 0.439, 0.4568, 0.9605], ["O", 0.2968, 0.3159, 0.9147], ["O", 0.0903, 0.7377, 0.7695], ["O", 0.5101, 0.5292, 0.6682], ["Be", 0.2152, 0.5433, 0.8049], ["Tm", 0.8235, 0.5178, 0.6912], ["Be", 0.7929, 0.998, 0.6778], ["O", 0.8674, 0.3931, 0.7208], ["O", 0.0125, 0.6899, 0.7162], ["O", 0.0522, 0.5409, 0.8585], ["O", 0.0206, 0.1932, 0.9163], ["Tm", 0.4951, 0.4652, 0.893], ["O", 0.9937, 0.5261, 0.9581], ["O", 0.5051, 0.6449, 0.9175], ["Tm", 0.5061, 0.5506, 0.8234], ["Tm", 0.4739, 0.7413, 0.8803], ["O", 0.3274, 0.1854, 0.6655], ["Be", 0.8573, 0.0045, 0.7368], ["O", 0.6781, 0.2694, 0.838], ["O", 0.8425, 0.577, 0.8423], ["Tm", 0.0775, 0.9476, 0.8339], ["Tm", 0.6576, 0.7169, 0.6943], ["O", 0.1479, 0.4641, 0.912], ["Be", 0.5976, 0.8931, 0.9447], ["O", 0.401, 0.5401, 0.8618], ["O", 0.4267, 0.0037, 0.8309], ["Tm", 0.3403, 0.3892, 0.6976], ["Tm", 0.988, 0.3171, 0.6964], ["Be", 0.7149, 0.4338, 0.8519], ["O", 0.8908, 0.7968, 0.8067], ["O", 0.3014, 0.1432, 0.9577], ["O", 0.4598, 0.8435, 0.7685], ["O", 0.5258, 0.0197, 0.7211], ["O", 0.9615, 0.998, 0.9589], ["O", 0.7884, 0.5569, 0.7821], ["Be", 0.1576, 0.7902, 0.7363], ["Tm", 0.7568, 0.7794, 0.9297], ["O", 0.441, 0.3507, 0.7909], ["Tm", 0.4551, 0.2116, 0.8242], ["O", 0.9197, 0.2554, 0.8291], ["O", 0.4563, 0.1045, 0.7785], ["O", 0.1579, 0.8265, 0.664], ["O", 0.1599, 0.8193, 0.8434], ["Be", 0.9299, 0.5636, 0.8703], ["O", 0.7412, 0.6246, 0.7248], ["O", 0.4928, 0.2964, 0.7239], ["O", 0.6324, 0.7991, 0.9635], ["O", 0.5475, 0.989, 0.9589], ["O", 0.275, 0.1092, 0.8554], ["O", 0.8286, 0.9989, 0.8557], ["O", 0.1983, 0.4856, 0.7098], ["O", 0.6661, 0.3326, 0.6664], ["O", 0.6547, 0.8718, 0.6621], ["Be", 0.0388, 0.8219, 0.8969], ["O", 0.9917, 0.9878, 0.7507], ["O", 0.6022, 0.6928, 0.7813], ["O", 0.5192, 0.7462, 0.7251], ["O", 0.6885, 0.3204, 0.9565], ["O", 0.8237, 0.6763, 0.9601], ["O", 0.1066, 0.485, 0.7778], ["O", 0.5603, 0.4154, 0.8495], ["O", 0.9458, 0.8747, 0.8803], ["Be", 0.6922, 0.2509, 0.874], ["Tm", 0.3173, 0.1339, 0.7513], ["Tm", 0.1773, 0.6568, 0.9298], ["Be", 0.3188, 0.3722, 0.7768], ["Be", 0.7728, 0.2283, 0.8172], ["Tm", 0.5881, 0.4766, 0.7556], ["O", 0.6758, 0.0519, 0.8103], ["O", 0.6674, 0.7456, 0.8479], ["Be", 0.0282, 0.1451, 0.9473], ["Tm", 0.6302, 0.0863, 0.7639], ["O", 0.9936, 0.4937, 0.666], ["Tm", 0.3541, 0.9729, 0.8764], ["Tm", 0.8225, 0.5204, 0.9305], ["Tm", 0.6522, 0.1533, 0.927], ["O", 0.1747, 0.2254, 0.7674], ["O", 0.3326, 0.6424, 0.96], ["O", 0.9763, 0.0686, 0.8067], ["O", 0.7034, 0.593, 0.9075], ["Be", 0.4443, 0.8631, 0.7319], ["O", 0.6753, 0.9345, 0.9138], ["Be", 0.5668, 0.0111, 0.8347], ["O", 0.1649, 0.308, 0.6642], ["O", 0.5726, 0.9536, 0.8645], ["Tm", 0.4976, 0.1555, 0.6892]]}, "definitions": "The barrier for holes is the channel's valence edge less the insulator's, and that for electrons is the insulator's conduction edge less the channel's. By our own rule, the glass's valence edge passes over one filled level for every 20 anions, which in oxides usually puts it 0.2 to 0.7 eV under the highest, and with nitrogen can put it further. Its conduction edge passes over up to as many empty levels that are spread over fewer than ten atoms.", "run_times": ["r²SCAN and HSE06 on the channel's crystal in our DFT code (4 atoms): 11 s on 16 vCPUs (Intel Xeon).", "melt, quench and vibrations of the glass with PET-MAD, 6 runs (117 atoms): 2,082 to 2,470 s each on 4 vCPUs (AMD EPYC).", "r²SCAN relaxation of the glass in our DFT code, 6 runs (117 atoms): 96 to 357 s each on 16 vCPUs (AMD EPYC, Intel Xeon).", "levels of the glass in our DFT code, once with HSE06 and twice with dielectric-dependent PBE0, 6 runs (117 atoms): 217 to 625 s each on 16 vCPUs (AMD EPYC, Intel Xeon).", "melt and quench of the insulator on the channel with PET-MAD, 10 runs (303 atoms): 866 to 1,833 s each on 16 vCPUs (AMD EPYC, Intel Xeon).", "r²SCAN relaxation of the stack in our DFT code, 10 runs (393 atoms): 395 to 1,281 s each on 16 vCPUs (AMD EPYC, Intel Xeon)."]}